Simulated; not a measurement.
{"formula": "Mn5(HPO4)2(PO4)2·4H2O", "space_group": "C2/c", "property": "electric field gradients and quadrupole couplings", "method": {"name": "r²SCAN+U (U = 1.7 eV on Mn)", "program": "dft", "known_error": "In our tests on 74 crystals, none a known magnet or with a U, 83 quadrupole couplings lay typically 10% from the measured ones, but small ones can be far off, and in four salts with nearly degenerate d orbitals Fe's Mössbauer splittings were mostly 1.6 to 3 times too large."}, "notes": ["The gradients are for atoms at rest. Vzz is the tensor's principal value of largest size. A coupling is the size of eQVzz/h, for the isotope's tabulated quadrupole moment Q (Stone, IAEA, INDC(NDS)-0833, 2021). A site's number counts its element's sites in the structure's order.", "The gradients are those of the magnetic state, whose order, uneven filling of the orbitals or slight distortion can give a site a gradient or an asymmetry that the structure's symmetry forbids. Where it makes a site's atoms differ, the largest is given. An NQR line leaves out the hyperfine field of that order, which would split it.", "Our tests had no ²H. Where water or a CH₃, NH₃ or NH₄ group turns, a measured coupling is an average, and can be far smaller.", "The remaining notes are on the crystal's structure and ground state.", "In our tests on oxides of divalent Mn or Ni, the gap in r²SCAN with a U was mostly too narrow, by up to 1.8 eV.", "r²SCAN+U can choose the wrong magnetic order, or give one to a crystal that really has none."], "caution": "Some of these results are doubtful; see the notes after them.", "structure": {"cell": {"a": 17.586, "b": 9.121, "c": 9.518, "beta": 96.47}, "sites": [["Mn", "4e", 0, 0.1033, 0.25], ["Mn", "8f", 0.1744, 0.0285, 0.8648], ["Mn", "8f", 0.1824, 0.4117, 0.8149], ["H", "8f", 0.0224, 0.2806, 1.0121], ["H", "8f", 0.0329, 0.4511, 0.8571], ["H", "8f", 0.0653, 0.4086, 0.2781], ["H", "8f", 0.2029, 0.3681, 0.5206], ["H", "8f", 0.2343, 0.1538, 0.5862], ["P", "8f", 0.0829, 0.1802, 0.5892], ["P", "8f", 0.1602, 0.2615, 0.1275], ["O", "8f", 0.0122, 0.2873, 0.5799], ["O", "8f", 0.0749, 0.2683, 0.1568], ["O", "8f", 0.0767, 0.0687, 0.7066], ["O", "8f", 0.077, 0.4865, 0.3485], ["O", "8f", 0.0837, 0.1079, 0.4441], ["O", "8f", 0.1555, 0.2711, 0.6314], ["O", "8f", 0.1633, 0.2368, 0.9668], ["O", "8f", 0.2007, 0.133, 0.2104], ["O", "8f", 0.2018, 0.4047, 0.1729], ["O", "8f", 0.2416, 0.4192, 0.47]], "relaxed_in": "r²SCAN+U (U = 1.7 eV on Mn)", "starting_structure": "a measured one from the Crystallography Open Database"}, "values": {"sites": {"Mn1": {"Vzz_1e21_V_per_m2": 2.08, "asymmetry": 0.53, "Vzz_axis": "at 81° to its shortest bond (to O)", "isotope": "55Mn", "quadrupole_coupling_size_MHz": 16.6, "highest_NQR_line_MHz": 4.75}, "Mn2": {"Vzz_1e21_V_per_m2": 3.82, "asymmetry": 0.35, "Vzz_axis": "at 84° to its shortest bond (to O)", "isotope": "55Mn", "quadrupole_coupling_size_MHz": 30.5, "highest_NQR_line_MHz": 8.94}, "Mn3": {"Vzz_1e21_V_per_m2": -3.01, "asymmetry": 0.6, "Vzz_axis": "towards a neighbouring O", "isotope": "55Mn", "quadrupole_coupling_size_MHz": 24.1, "highest_NQR_line_MHz": 6.8}, "H1": {"Vzz_1e21_V_per_m2": 2.42, "asymmetry": 0.18, "isotope": "2H", "quadrupole_coupling_size_MHz": 0.167, "highest_NQR_line_MHz": 0.133}, "H2": {"Vzz_1e21_V_per_m2": 3.7, "asymmetry": 0.12, "isotope": "2H", "quadrupole_coupling_size_MHz": 0.256, "highest_NQR_line_MHz": 0.2}, "H3": {"Vzz_1e21_V_per_m2": 3.25, "asymmetry": 0.14, "isotope": "2H", "quadrupole_coupling_size_MHz": 0.225, "highest_NQR_line_MHz": 0.176}, "H4": {"Vzz_1e21_V_per_m2": 2.87, "asymmetry": 0.11, "isotope": "2H", "quadrupole_coupling_size_MHz": 0.198, "highest_NQR_line_MHz": 0.154}, "H5": {"Vzz_1e21_V_per_m2": 3.43, "asymmetry": 0.12, "isotope": "2H", "quadrupole_coupling_size_MHz": 0.237, "highest_NQR_line_MHz": 0.185}, "P1": {"Vzz_1e21_V_per_m2": 2.39, "asymmetry": 0.32}, "P2": {"Vzz_1e21_V_per_m2": -0.73, "asymmetry": 0.65}, "O1": {"Vzz_1e21_V_per_m2": 11.6, "asymmetry": 0.94, "isotope": "17O", "quadrupole_coupling_size_MHz": 7.17, "highest_NQR_line_MHz": 1.92}, "O2": {"Vzz_1e21_V_per_m2": 9.04, "asymmetry": 0.1, "isotope": "17O", "quadrupole_coupling_size_MHz": 5.59, "highest_NQR_line_MHz": 1.68}, "O3": {"Vzz_1e21_V_per_m2": 8.85, "asymmetry": 0.46, "isotope": "17O", "quadrupole_coupling_size_MHz": 5.48, "highest_NQR_line_MHz": 1.58}, "O4": {"Vzz_1e21_V_per_m2": -13.3, "asymmetry": 0.83, "isotope": "17O", "quadrupole_coupling_size_MHz": 8.26, "highest_NQR_line_MHz": 2.25}, "O5": {"Vzz_1e21_V_per_m2": 8.72, "asymmetry": 0.52, "isotope": "17O", "quadrupole_coupling_size_MHz": 5.4, "highest_NQR_line_MHz": 1.55}, "O6": {"Vzz_1e21_V_per_m2": 8.32, "asymmetry": 0.33, "isotope": "17O", "quadrupole_coupling_size_MHz": 5.15, "highest_NQR_line_MHz": 1.51}, "O7": {"Vzz_1e21_V_per_m2": 9.14, "asymmetry": 0.57, "isotope": "17O", "quadrupole_coupling_size_MHz": 5.65, "highest_NQR_line_MHz": 1.61}, "O8": {"Vzz_1e21_V_per_m2": 9.06, "asymmetry": 0.48, "isotope": "17O", "quadrupole_coupling_size_MHz": 5.61, "highest_NQR_line_MHz": 1.62}, "O9": {"Vzz_1e21_V_per_m2": 9.14, "asymmetry": 0.44, "isotope": "17O", "quadrupole_coupling_size_MHz": 5.66, "highest_NQR_line_MHz": 1.64}, "O10": {"Vzz_1e21_V_per_m2": -11.2, "asymmetry": 0.89, "isotope": "17O", "quadrupole_coupling_size_MHz": 6.91, "highest_NQR_line_MHz": 1.86}}}, "ground_state": {"method": "r²SCAN+U", "program": "dft", "energy_above_hull_meV_per_atom": 0, "magnetic_order": "ferrimagnetic", "kind_of_order_is_decided_in_this_method": false}, "notes_on_the_results": {"notes": ["By Löwdin's projections, Mn1's d orbitals hold 5.19 electrons, and dxy + dx²−y² − (dxz + dyz)/2 − dz² is +0.01, with z along the axis of Vzz; Mn2's d orbitals hold 5.19 electrons, and dxy + dx²−y² − (dxz + dyz)/2 − dz² is +0.02, with z along the axis of Vzz; Mn3's d orbitals hold 5.20 electrons, and dxy + dx²−y² − (dxz + dyz)/2 − dz² is −0.01, with z along the axis of Vzz. These counts move charge from anions to cations, so they compare only between sites with like neighbours, and to about 0.03 electron. A positive imbalance makes Vzz more positive, but uneven p orbitals, which aren't counted, often outweigh it.", "Where the asymmetry is near 1, Vzz's sign and axis say little.", "The remaining notes are on the crystal's structure and ground state.", "The magnetic order is undecided, since the lowest states are too close to rank with confidence."]}, "run_times": {"this_property": ["r²SCAN+U single point with electric field gradients (78 atoms, 50 k-points, spin-polarised): 1.9 min on 16 vCPUs (AMD EPYC).", "r²SCAN+U single point (78 atoms, 50 k-points, spin-polarised): 2.9 min on 16 vCPUs (AMD EPYC).", "Together these used 76 vCPU-minutes."]}}